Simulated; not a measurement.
{"step": "cyclo[C(CHC)CHCHCHCH]* + O* → cyclo[C(CC)CHCHCHCH]* + OH*", "face": "Mo(110)", "about": "Part of a network of reactions for the thermal atomic layer deposition of Mo on itself. The slab was cut from the crystal at rev-vdW-DF2's lattice (a = 3.149 Å), and is 6.7 Å thick, with its lowest 50% of atoms held. In rev-vdW-DF2's tests of this slab with Cl, CO and an adatom, a finer k-mesh than the energies' moved an energy of adsorption by up to 0.03 eV (1.5%), a wider cell (where the site was the same) by 0.02 eV (0.8%), and more held layers by 0.02 eV (0.9%), where the percentages are of those energies' mean size. ", "method": "Plane-wave PAW DFT in our DFT code. rev-vdW-DF2 made the structures and vibrations, from starts that learned potentials proposed, and r²SCAN+rVV10, optB88-vdW and RPBE are single points on those structures. optB88-vdW is close kin to rev-vdW-DF2, so their agreement shows little, and RPBE has no dispersion, so it binds large fragments too weakly. A star marks what is adsorbed. Each fragment is alone in its cell on a clean face, where a film that grows is crowded and rough. Energies are electronic, with no zero-point energy unless they say so. The slab is Mo64, with its lowest 32 atoms held, in a cell of 1.12 nm² by 22.5 Å, with a dipole correction. Its k-mesh is 2×2 shifted for structures and 3×3 for energies, which are extrapolated from a Gaussian smearing of 0.2 eV. Each energy had a search for lower electronic states. rev-vdW-DF2's also tested for a magnet, and the other methods have spin only where it found one. Wavenumbers are with the slab held still, so by the reduced mass the stretch of a bond to one of its atoms is too low, by up to about half where that atom is much the lighter. Reactants and products are each at their lowest found, and apart, from runs that aren't among those timed here. Atoms count as bonded within 1.22 times the sum of their covalent radii plus 0.1 Å, and hollows of different stacking aren't told apart.", "search": "The learned potential PET-MAD began 18 scans and 40 guesses with the bonds half made, and refined the lowest, which it also tried at 24 other places. Another learned potential climbed from 32 copies of the lowest tops. DFT tried 4 of the lowest paths, and a lower one may exist. Moves between sites and conformers are taken to be faster than the step. One calculator jumped between all these structures, which is the likely cause of any warning on its trajectory's energy.", "known_errors": ["Against 15 barriers of small molecules on Ru, Rh, Ir and NiAl, derived from measurements (three are those of functionals that match molecular beams, one of them RPBE), the mean absolute error was 0.41 eV (46% of the mean size) in rev-vdW-DF2, 0.50 (55%) in r²SCAN+rVV10, 0.35 (39%) in optB88-vdW and 0.16 (18%) in RPBE. On average rev-vdW-DF2 put the 7 from the gas 0.56 eV (77%) too low, the 5 splittings on the surface 0.29 eV (31%) too low and the 3 recombinations 0.28 eV (22%) too high. In rev-vdW-DF2, 29 differences between them of over 0.2 eV (0.87 on average) were 58% off, and 86% had the right sign. So rev-vdW-DF2 missed our pass mark (0.2 eV and 25%, with differences under 50% off and 85% right in sign). RPBE met it. Trends between faces are barely tested. No measured case had a halogen, a precursor or a large ligand, or was on Mo or a silicide.", "A random 162 steps were searched again on PET-MAD alone, about three times as hard and from another seed. In rev-vdW-DF2 its top was over 0.1 eV lower (about 14% of a typical barrier) in 24, and that much higher in 11. Only 10 of the lower ones were converged saddles that lead to the products, and those were at most 0.5 eV lower.", "As a test of the program alone, VASP made r²SCAN+rVV10 single points on the same structures for 1099 steps of smaller fragments without spin. Its barriers differed from our DFT code's by a mean 0.004 eV (0.6% of their mean size), and by at most 0.03."], "outcome": "The top is a saddle that was converged on DFT's forces, with a negative curvature along its mode. DFT relaxations from its two sides gave the structures before and after it. Those could stop at 0.05 eV/Å, so either may be a shelf and no true minimum.", "top_above_the_reactants_eV": {"rev-vdW-DF2": 1.87, "r²SCAN+rVV10": 1.97, "optB88-vdW": 1.95, "RPBE": 1.95, "range": "0.10 eV, 5% of their mean size (0.10 eV without RPBE)"}, "reaction_energy_eV": {"rev-vdW-DF2": 0.92, "r²SCAN+rVV10": 0.9, "optB88-vdW": 0.97, "RPBE": 0.95, "range": "0.07 eV, 7% of their mean size (0.07 eV without RPBE)", "signs": "agree"}, "rates": {"about": "By transition-state theory, at kT/h over the highest in free energy of the top and the two sides, with no tunnelling, diffusion or count of equivalent paths. Where two fragments meet, a constant is per site, and is to be multiplied by both coverages. The adsorbate's atoms vibrate harmonically on a rigid slab, with imaginary modes and those under 50 cm⁻¹ raised to that, which understates the entropy of what is loosely bound.", "°C": [200, 300, 400], "forward": {"rev-vdW-DF2_zero_point_change_to_the_top_eV": -0.14, "rev-vdW-DF2_prefactor_over_the_top_at_300_°C_per_s": "1.8e+13", "log10_rate_constant_per_s": {"rev-vdW-DF2": [-5.3, -2.0, 0.4], "r²SCAN+rVV10": [-6.3, -2.8, -0.3], "optB88-vdW": [-6.1, -2.7, -0.2], "RPBE": [-6.0, -2.6, -0.2], "range": [1.0, 0.8, 0.7], "range_without_RPBE": [1.0, 0.8, 0.7]}}, "backward": {"rev-vdW-DF2_zero_point_change_to_the_top_eV": -0.14, "rev-vdW-DF2_prefactor_over_the_top_at_300_°C_per_s": "1.0e+13", "log10_rate_constant_per_s": {"rev-vdW-DF2": [4.3, 5.9, 7.0], "r²SCAN+rVV10": [3.1, 4.8, 6.1], "optB88-vdW": [4.0, 5.6, 6.7], "RPBE": [3.9, 5.5, 6.6], "range": [1.2, 1.1, 0.9], "range_without_RPBE": [1.2, 1.1, 0.9]}}}, "in_rev-vdW-DF2": {"apart": {"cyclo[C(CHC)CHCHCHCH]*": "C to 3 Mo; C to 2 Mo (×3); C to 1 Mo (×3)", "O*": "O to 3 Mo", "cyclo[C(CC)CHCHCHCH]*": "C to 3 Mo (×2); C to 1 Mo (×3); C to 2 Mo (×2)", "OH*": "O to 3 Mo"}, "along_the_path": {"before": {"eV_against_the_top_on_the_structures_mesh": -1.7, "parting_C2–H3_Å": 1.11, "forming_H3–O13_Å": 2.83, "bonded": "C to 3 Mo (×2); C to 1 Mo (×4); C to 2 Mo; O to 3 Mo"}, "top": {"eV_against_the_top_on_the_structures_mesh": 0.0, "parting_C2–H3_Å": 1.63, "forming_H3–O13_Å": 1.22, "bonded": "C to 4 Mo; C to 2 Mo; H to 1 Mo; C to 1 Mo (×5); O to 3 Mo"}, "after": {"eV_against_the_top_on_the_structures_mesh": -0.53, "parting_C2–H3_Å": 3.09, "forming_H3–O13_Å": 0.97, "bonded": "C to 4 Mo; C to 2 Mo (×2); C to 1 Mo (×4); O to 3 Mo"}}, "at_the_top": {"bonds_to_the_slab_Å": {"C1–Mo(s)": [2.04, 2.19, 2.46, 2.47], "C2–Mo(s)": [2.29, 2.29], "H3–Mo(s)": [2.02], "C4–Mo(s)": [2.3], "C5–Mo(s)": [2.43], "C7–Mo(s)": [2.29], "C9–Mo(s)": [2.55], "C11–Mo(s)": [2.24], "O13–Mo(s)": [2.12, 2.16, 2.24]}, "own_bonds_Å": {"C1–C2": 1.41, "C2–C4": 1.44, "C4–C5": 1.48, "C5–C7": 1.47, "C7–C9": 1.44, "C4–C11": 1.47, "C9–C11": 1.45, "H3–O13": 1.22}, "bader_charge_e": -2.61, "bader_charges_e": {"C1": -0.8, "C2": -0.39, "C4": -0.12, "C5": -0.26, "C7": -0.19, "C9": -0.17, "C11": -0.21, "O13": -1.12}, "work_function_eV": {"clean": 4.84, "with_it": 4.35}, "d_band_centre_of_the_bonded_atoms_when_clean_eV": -0.21, "largest_move_of_a_slab_atom_Å": 0.13, "wavenumbers_cm-1": "1476i 110 162 182 201 258 288 310 343 400 430 458 497 553 568 608 644 678 698 734 758 850 868 949 960 1019 1085 1107 1138 1213 1247 1294 1308 1353 1445 3014 3049 3078 3099", "structure_Å": "C1 0.00 0.00 1.27; C2 1.28 0.12 1.85; H3 2.34 -1.12 1.95; C4 1.91 1.38 2.14; C5 1.26 2.72 2.11; H6 0.28 2.88 2.56; C7 2.34 3.71 2.25; H8 2.20 4.66 2.75; C9 3.60 3.00 2.25; H10 4.52 3.46 2.61; C11 3.36 1.57 2.28; H12 4.00 0.87 2.83; O13 3.09 -1.95 1.47; Mo(s) -0.93 -1.32 0.01; Mo(s) -1.71 1.33 0.08; Mo(s) 1.78 -1.13 0.01; Mo(s) 1.02 1.48 0.03; Mo(s) 2.81 3.96 0.03; Mo(s) 3.78 1.40 0.08; Mo(s) 4.60 -1.23 0.10; Mo(s) 2.78 -3.71 0.12"}}, "run_times": ["a search for a fragment's poses with the learned potential PET-MAD (76 atoms): 434 s on 16 vCPUs (AMD EPYC).", "a search for a step's saddles with the learned potential PET-MAD (77 atoms): 918 s on 16 vCPUs (Intel Xeon).", "rev-vdW-DF2 search for a saddle and its ends in our DFT code, with the learned potential PET-MAD choosing the steps, 2 runs (77 atoms): 669 to 969 s each on 16 vCPUs (AMD EPYC, Intel Xeon).", "rev-vdW-DF2 relaxation of a slab in our DFT code (64 atoms): 29 s on 16 vCPUs (AMD EPYC).", "rev-vdW-DF2 single point on a slab in our DFT code, with a search for lower electronic states, 3 runs (64 to 77 atoms): 19 to 407 s each on 16 vCPUs (AMD EPYC, Intel Xeon).", "r²SCAN+rVV10 single point on a slab in our DFT code, with a search for lower electronic states, 2 runs (64 to 77 atoms): 123 to 144 s each on 16 vCPUs (AMD EPYC).", "optB88-vdW single point on a slab in our DFT code, with a search for lower electronic states, 2 runs (64 to 77 atoms): 37 to 43 s each on 16 vCPUs (AMD EPYC).", "RPBE single point on a slab in our DFT code, with a search for lower electronic states, 2 runs (64 to 77 atoms): 32 to 51 s each on 16 vCPUs (AMD EPYC).", "searches for saddles and their ends with a learned potential, and not DFT (77 atoms): 19 s on one shared H100.", "rev-vdW-DF2 force constants of an adsorbate by finite differences in our DFT code, 3 runs (77 atoms): 406 to 512 s each on 16 vCPUs (AMD EPYC)."]}